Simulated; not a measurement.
{"material": "ZrO2 with Ge on 6.25% of the cation sites and Sn on 6.25% of the cation sites, stress-free", "wanted": "its permittivity, stiffness and piezoelectric constants", "series": ["Fluorite oxides with 2 Ge on cation sites and 2 Sn on cation sites, in a cell of 32 formula units, stress-free: the host changes", "ZrO2 with 2 Ge on cation sites and 2 X on cation sites, in a cell of 32 formula units, stress-free: the element X changes", "ZrO2 with n Ge on cation sites and n Sn on cation sites, in a cell of 32 formula units, stress-free: the number n changes"], "method": "Plane-wave PAW DFT in our DFT code, at 0 K, in a neutral periodic cell of 32 formula units, Zr28Ge2Sn2O64, with a smooth cutoff centred at 570 eV (510 in HSE06). Structures were searched with the learned potential PET-MAD, and relaxed on the forces of r²SCAN+rVV10. The cations are in one fixed quasi-random arrangement. The search for the tetragonal phase leans against forms in which Hf and Zr lose their eighth bond, so such a form can lie lower. The cell's edges are relaxed and its angles held, but for the monoclinic one. Values in r²SCAN, PBEsol, LDA and HSE06 are each relaxed again in that functional, on its own lattice. Gaps are between the last filled and the first empty level on four k-points that include Γ, after a search for lower electronic states. Optical permittivities and Born charges are by perturbation theory, on k-points that our DFT code refines. The ions' harmonic response, the stiffness and the Berry phases are by finite differences on the k-point (¼, ¼, ¼), and in HSE06 on those four points.", "definitions": "Permittivities are relative and at fixed strain, stiffnesses are at fixed field, and piezoelectric constants are the proper ones. All are those of one domain, with no part from moving walls, hopping defects or a change of phase. Axes 1, 2 and 3 are x, y and z, which lie along or near each cell's a, b and c. In the polar phase a is the long axis, and c points along the polarisation as counted from the fluorite structure. The tetragonal phase has a cell like the fluorite's, and its fourfold axis is that of its largest shift, which is usually a. d33f is along c, with the plane across it clamped. A mean is a third of the trace. The effective polar frequency is that at which one vibration with all the Born charges' strength would give the ions' part of the permittivity. The shifts are means along axis 3, for a field or a strain along it, and linearity is tested only there. Coordinations are Hoppe's effective ones.", "known_errors": ["Mean errors of r²SCAN+rVV10 against measurements at room temperature, with marks that were set beforehand: monoclinic and polar fluorites' static permittivity, 17% on 4 values (mark 25%); bulk yttria-stabilised zirconia's static permittivity, 21% on 4 values (mark 20%) and 44% on 1 change with doping, which misses; doped tetragonal and cubic films' static permittivity, 41% on 6 values (mark 25%), which misses; yttria-stabilised zirconia's optical permittivity, 9% on 1 value (mark 10%).", "For HfO2 and its alloys alone, the sizes were off by these amounts: static permittivity −31 to +145% (8 values).", "For ZrO2 and its alloys alone, the sizes were off by these amounts: static permittivity −11 to +27% (6 values); optical permittivity +9% (1 value).", "Laboratories differ by up to about half on these permittivities. Stiffnesses, piezoelectric constants, strained films and uncompensated vacancies weren't checked against measurements.", "Against denser k-meshes, in one or two doped cells, the semilocal permittivities, stiffnesses and e33 moved by 0.2% at most, and the shears' e by under 2%, but the one k-point splits tetragonal HfO2's two equal principal values by up to 6%.", "In 16 polar cells VASP, along our DFT code's patterns of shifts, differed on average by 2.9% in the ions' part of ε33, 3.7% in e33 and 0.6% in C33.", "In 3 doped hafnias, the standard deviation between two or three quasi-random arrangements was 0 to 2% in the monoclinic phase's mean static permittivity, 1 to 5% in the polar one's, 18 to 39% in the tetragonal one's and 7 to 43% in e33.", "In 5 doped zirconias, the standard deviation between two or three quasi-random arrangements was 0 to 1% in the monoclinic phase's mean static permittivity, 1 to 10% in the polar one's, 2 to 7% in the tetragonal one's and 3 to 32% in e33."], "doubts": ["Some of these results are doubtful; see the notes after them."], "phases": {"polar orthorhombic (Pca2₁)": {"mean_static_permittivity": {"r²SCAN+rVV10": 29.5, "r²SCAN": 30.8, "PBEsol": 29.5, "LDA": 27.0, "HSE06": 30.4}, "static_permittivity_11_22_33": {"r²SCAN+rVV10": [19.6, 30.5, 38.3], "r²SCAN": [19.8, 31.8, 40.8], "PBEsol": [20.9, 31.3, 36.3], "LDA": [20.0, 27.9, 32.9], "HSE06": [19.3, 30.5, 41.6]}, "mean_optical_permittivity": {"r²SCAN+rVV10": 4.94, "r²SCAN": 4.9, "PBEsol": 5.41, "LDA": 5.4, "HSE06": 4.56}, "e33_C_per_m2": {"r²SCAN+rVV10": -2.71, "r²SCAN": -2.55, "PBEsol": -2.35, "LDA": -2.37, "HSE06": -2.83}, "e31_C_per_m2": {"r²SCAN+rVV10": -3.51, "r²SCAN": -3.39, "PBEsol": -3.17, "LDA": -2.27, "HSE06": -3.82}, "e32_C_per_m2": {"r²SCAN+rVV10": -2.83, "r²SCAN": -2.62, "PBEsol": -2.53, "LDA": -2.32, "HSE06": -2.77}, "e15_C_per_m2": {"r²SCAN+rVV10": -0.48, "r²SCAN": -0.56, "PBEsol": -0.45, "LDA": -0.28, "HSE06": -0.61}, "e24_C_per_m2": {"r²SCAN+rVV10": 0.89, "r²SCAN": 0.88, "PBEsol": 0.88, "LDA": 0.98, "HSE06": 0.62}, "d33_pm_per_V": {"r²SCAN+rVV10": -4.7, "r²SCAN": -6.3, "PBEsol": -3.5, "LDA": -4.0, "HSE06": -38.0}, "d31_pm_per_V": {"r²SCAN+rVV10": -13.1, "r²SCAN": -17.7, "PBEsol": -10.9, "LDA": -4.7, "HSE06": -99.6}, "d32_pm_per_V": {"r²SCAN+rVV10": -3.2, "r²SCAN": -1.9, "PBEsol": -3.1, "LDA": -3.3, "HSE06": 5.1}, "d15_pm_per_V": {"r²SCAN+rVV10": -12.8, "r²SCAN": -29.0, "PBEsol": -10.5, "LDA": -4.6, "HSE06": -204.5}, "d24_pm_per_V": {"r²SCAN+rVV10": 11.4, "r²SCAN": 12.5, "PBEsol": 11.8, "LDA": 12.8, "HSE06": 9.0}, "d33f_pm_per_V": {"r²SCAN+rVV10": -7.84, "r²SCAN": -8.87, "PBEsol": -6.67, "LDA": -6.32, "HSE06": -21.33}, "C11_C22_C33_GPa": {"r²SCAN+rVV10": [241, 362, 367], "r²SCAN": [220, 361, 362], "PBEsol": [247, 352, 357], "LDA": [313, 376, 378], "HSE06": [190, 365, 357]}, "C23_C13_C12_GPa": {"r²SCAN+rVV10": [124, 65, 94], "r²SCAN": [127, 56, 93], "PBEsol": [124, 74, 98], "LDA": [133, 103, 129], "HSE06": [125, 33, 83]}, "C44_C55_C66_GPa": {"r²SCAN+rVV10": [77, 40, 93], "r²SCAN": [74, 23, 83], "PBEsol": [74, 44, 93], "LDA": [78, 62, 106], "HSE06": [76, 8, 81]}, "Hill_bulk_and_shear_moduli_GPa": {"r²SCAN+rVV10": [164, 81], "r²SCAN": [152, 67], "PBEsol": [167, 81], "LDA": [198, 93], "HSE06": [105, 46]}, "gap_eV": {"r²SCAN+rVV10": 4.35, "r²SCAN": 4.41, "PBEsol": 3.67, "LDA": 3.68, "HSE06": 5.63}, "lattice_constants_A": {"r²SCAN+rVV10": [5.317, 5.034, 5.074], "r²SCAN": [5.35, 5.044, 5.089], "PBEsol": [5.297, 5.028, 5.064], "LDA": [5.237, 4.994, 5.025], "HSE06": [5.349, 5.026, 5.077]}, "what_explains_them_in_r²SCAN+rVV10": {"volume_per_cation_site_A3": 33.96, "density_g_per_cm3": 6.053, "by_element": {"Ge": {"coordination": 5.6, "bond_A": 1.917, "bader_charge_e": 2.52, "mean_born_charge_e": 4.46, "shift_against_O_pm_per_MV_per_cm": 0.74, "shift_against_O_pm_per_percent_of_strain": -0.52}, "Zr": {"coordination": 6.4, "bond_A": 2.131, "bader_charge_e": 2.69, "mean_born_charge_e": 5.35, "shift_against_O_pm_per_MV_per_cm": 1.59, "shift_against_O_pm_per_percent_of_strain": -1.8}, "Sn": {"coordination": 6.0, "bond_A": 2.078, "bader_charge_e": 2.6, "mean_born_charge_e": 4.53, "shift_against_O_pm_per_MV_per_cm": 1.34, "shift_against_O_pm_per_percent_of_strain": -1.96}, "O": {"coordination": 3.1, "bond_A": 2.108, "bader_charge_e": -1.34, "mean_born_charge_e": -2.62}}, "largest_shear_stress_that_the_held_shape_leaves_GPa": 1.6, "anions'_mean_polar_shift_A": 0.204, "effective_polar_frequency_per_cm": 271, "ions'_part_of_the_permittivity_33": {"linear": 33.3, "between fields of ±1 MV/cm": 34.0}, "with_the_ions_clamped": {"e33_C_per_m2": 0.52, "C33_GPa": 436}, "ions'_part_of_e33_C_per_m2": {"linear": -3.23, "between strains of ±0.5%": -3.23}}}, "tetragonal (P4₂/nmc)": {"mean_static_permittivity": {"r²SCAN+rVV10": 44.2, "r²SCAN": 49.9, "PBEsol": 45.6, "LDA": 34.9, "HSE06": 30.5}, "static_permittivity's_principal_values": {"r²SCAN+rVV10": [17.8, 56.0, 58.7], "r²SCAN": [17.7, 65.1, 66.9], "PBEsol": [19.3, 58.2, 59.5], "LDA": [21.0, 41.3, 42.5], "HSE06": [17.1, 35.7, 38.7]}, "mean_optical_permittivity": {"r²SCAN+rVV10": 4.98, "r²SCAN": 4.95, "PBEsol": 5.47, "LDA": 5.48, "HSE06": 4.58}, "gap_eV": {"r²SCAN+rVV10": 4.1, "r²SCAN": 4.13, "PBEsol": 3.43, "LDA": 3.36, "HSE06": 5.33}, "lattice_constants_A": {"r²SCAN+rVV10": [5.237, 5.063, 5.071], "r²SCAN": [5.269, 5.073, 5.081], "PBEsol": [5.21, 5.055, 5.063], "LDA": [5.125, 5.019, 5.033], "HSE06": [5.27, 5.075, 5.068]}, "share_of_Hf_and_Zr_with_eight_bonds_of_those_that_vacancies_allow": {"r²SCAN+rVV10": 0.96, "r²SCAN": 0.93, "PBEsol": 0.96, "LDA": 1.0, "HSE06": 0.46}, "no_value": {"r²SCAN+rVV10": "It's unstable against some strain, so nothing that rests on its stiffness is given."}, "what_explains_them_in_r²SCAN+rVV10": {"volume_per_cation_site_A3": 33.62, "density_g_per_cm3": 6.114, "by_element": {"Ge": {"coordination": 4.0, "bond_A": 1.787, "bader_charge_e": 2.5, "mean_born_charge_e": 3.91, "shift_against_O_pm_per_MV_per_cm": 1.58}, "Zr": {"coordination": 6.4, "bond_A": 2.14, "bader_charge_e": 2.7, "mean_born_charge_e": 5.4, "shift_against_O_pm_per_MV_per_cm": 2.27}, "Sn": {"coordination": 6.2, "bond_A": 2.094, "bader_charge_e": 2.6, "mean_born_charge_e": 4.54, "shift_against_O_pm_per_MV_per_cm": 1.68}, "O": {"coordination": 3.0, "bond_A": 2.099, "bader_charge_e": -1.34, "mean_born_charge_e": -2.63}}, "largest_shear_stress_that_the_held_shape_leaves_GPa": 0.7, "anions'_mean_tetragonal_shift_along_a_b_c_A": [0.31, 0.05, 0.06], "effective_polar_frequency_per_cm": 215, "ions'_part_of_the_permittivity_33": {"linear": 52.8, "between fields of ±1 MV/cm": 52.7}}}, "monoclinic (P2₁/c)": {"mean_static_permittivity": {"r²SCAN+rVV10": 19.7, "r²SCAN": 19.9, "PBEsol": 20.5, "LDA": 19.6, "HSE06": 19.2}, "static_permittivity's_principal_values": {"r²SCAN+rVV10": [16.1, 19.7, 23.2], "r²SCAN": [16.5, 20.1, 23.2], "PBEsol": [16.9, 20.5, 24.3], "LDA": [16.1, 19.5, 23.1], "HSE06": [16.1, 19.4, 22.0]}, "mean_optical_permittivity": {"r²SCAN+rVV10": 4.8, "r²SCAN": 4.78, "PBEsol": 5.24, "LDA": 5.23, "HSE06": 4.46}, "Hill_bulk_and_shear_moduli_GPa": {"r²SCAN+rVV10": [204, 83]}, "gap_eV": {"r²SCAN+rVV10": 4.1, "r²SCAN": 4.11, "PBEsol": 3.4, "LDA": 3.38, "HSE06": 5.26}, "lattice_constants_A": {"r²SCAN+rVV10": [5.369, 5.122, 5.133], "r²SCAN": [5.386, 5.135, 5.144], "PBEsol": [5.345, 5.114, 5.144], "LDA": [5.287, 5.073, 5.115], "HSE06": [5.37, 5.125, 5.129]}, "what_explains_them_in_r²SCAN+rVV10": {"angles_deg": [90.0, 90.0, 98.4], "volume_per_cation_site_A3": 34.92, "density_g_per_cm3": 5.886, "by_element": {"Ge": {"coordination": 5.2, "bond_A": 1.905, "bader_charge_e": 2.51, "mean_born_charge_e": 4.41, "shift_against_O_pm_per_MV_per_cm": 0.73}, "Zr": {"coordination": 6.4, "bond_A": 2.129, "bader_charge_e": 2.68, "mean_born_charge_e": 5.27, "shift_against_O_pm_per_MV_per_cm": 0.61}, "Sn": {"coordination": 6.3, "bond_A": 2.094, "bader_charge_e": 2.61, "mean_born_charge_e": 4.58, "shift_against_O_pm_per_MV_per_cm": 0.52}, "O": {"coordination": 3.2, "bond_A": 2.111, "bader_charge_e": -1.33, "mean_born_charge_e": -2.58}}, "largest_shear_stress_that_the_held_shape_leaves_GPa": 0.8, "effective_polar_frequency_per_cm": 341, "ions'_part_of_the_permittivity_33": {"linear": 15.3, "between fields of ±1 MV/cm": 15.3}}}}, "changes": {"from": "ZrO2, stress-free", "the polar phase's mean static permittivity": {"r²SCAN+rVV10": 4.5, "r²SCAN": 5.0, "PBEsol": 3.1, "LDA": 2.5, "HSE06": 5.6, "methods_agree_on_the_sign": "yes"}, "the polar phase's e33, in C/m²": {"r²SCAN+rVV10": -1.05, "r²SCAN": -1.07, "PBEsol": -0.79, "LDA": -0.59, "HSE06": -1.42, "methods_agree_on_the_sign": "yes"}, "the polar phase's d33 with its plane clamped, in pm/V": {"r²SCAN+rVV10": -3.41, "r²SCAN": -4.97, "PBEsol": -2.38, "LDA": -1.56, "HSE06": -17.77, "methods_agree_on_the_sign": "yes"}, "the tetragonal phase's mean static permittivity": {"r²SCAN+rVV10": -4.5, "r²SCAN": -6.9, "PBEsol": -5.9, "LDA": -5.3, "HSE06": -21.8, "methods_agree_on_the_sign": "yes"}, "the monoclinic phase's mean static permittivity": {"r²SCAN+rVV10": -0.1, "r²SCAN": -0.2, "PBEsol": -0.1, "LDA": 0.1, "HSE06": 0.0, "methods_agree_on_the_sign": "too close to tell"}}, "r²SCAN+rVV10_structure_of_the_polar_phase": {"cell_A": [[10.634, 0.0, 0.0], [0.0, 10.068, 0.0], [0.0, 0.0, 10.149]], "fractional_positions": {"Ge": "0.9702 0.0049 0.9910; 0.4643 0.5021 0.4885", "Zr": "0.9816 0.9893 0.5054; 0.0141 0.7672 0.7619; 0.0195 0.7639 0.2482; 0.9866 0.4892 0.0022; 0.9963 0.4990 0.4943; 0.0166 0.2547 0.7488; 0.0089 0.2491 0.2468; 0.7563 0.9883 0.7509; 0.7657 0.9956 0.2454; 0.7329 0.7463 0.9902; 0.7337 0.7534 0.4953; 0.7688 0.4960 0.2550; 0.7321 0.2607 0.0043; 0.7390 0.2599 0.5079; 0.4949 0.9933 0.9952; 0.4873 0.9935 0.5030; 0.5084 0.7420 0.7410; 0.5169 0.7565 0.2497; 0.4809 0.4864 0.0104; 0.5170 0.2624 0.7521; 0.2675 0.9949 0.7571; 0.2717 0.9930 0.2487; 0.2403 0.7553 0.0032; 0.2327 0.7633 0.5064; 0.2658 0.4938 0.7499; 0.2555 0.4909 0.2530; 0.2343 0.2489 0.0001; 0.2352 0.2497 0.4935", "Sn": "0.7831 0.4961 0.7413; 0.5218 0.2601 0.2590", "O": "0.8555 0.8620 0.8769; 0.8845 0.8539 0.6263; 0.8600 0.8565 0.3701; 0.9160 0.8821 0.1190; 0.9284 0.6000 0.8315; 0.8212 0.5916 0.5668; 0.9328 0.5965 0.3241; 0.8221 0.5953 0.0802; 0.8579 0.3586 0.8735; 0.9053 0.3659 0.6223; 0.8585 0.3596 0.3756; 0.8863 0.3570 0.1244; 0.9310 0.0910 0.8339; 0.8226 0.0974 0.5888; 0.9258 0.0945 0.3345; 0.8251 0.0965 0.0730; 0.6054 0.8763 0.8676; 0.6349 0.8807 0.6204; 0.6113 0.8967 0.3698; 0.6530 0.8834 0.1185; 0.6779 0.6435 0.8175; 0.5635 0.6350 0.5655; 0.6815 0.6586 0.3217; 0.5699 0.6506 0.0753; 0.6004 0.3783 0.8960; 0.6651 0.3705 0.6564; 0.5926 0.3951 0.4043; 0.6360 0.3901 0.1431; 0.6742 0.1412 0.8445; 0.5761 0.1494 0.5855; 0.6821 0.1609 0.3314; 0.5747 0.1478 0.0937; 0.3585 0.8583 0.8756; 0.3860 0.8601 0.6259; 0.3636 0.8605 0.3759; 0.4042 0.8620 0.1232; 0.4248 0.5939 0.8380; 0.3244 0.5999 0.5771; 0.4304 0.5946 0.3312; 0.3189 0.5913 0.0856; 0.3555 0.3564 0.8774; 0.4145 0.3837 0.6269; 0.3502 0.3779 0.3911; 0.3872 0.3505 0.1391; 0.4303 0.0958 0.8294; 0.3237 0.0991 0.5854; 0.4250 0.1097 0.3401; 0.3226 0.0890 0.0731; 0.0979 0.9002 0.9027; 0.1348 0.8951 0.6387; 0.1116 0.8932 0.3852; 0.1645 0.8656 0.1474; 0.1789 0.6620 0.8270; 0.0713 0.6577 0.5870; 0.1755 0.6492 0.3420; 0.0727 0.6473 0.0811; 0.1087 0.3937 0.8706; 0.1518 0.3870 0.6203; 0.1050 0.3842 0.3688; 0.1354 0.3801 0.1217; 0.1799 0.1582 0.8243; 0.0697 0.1533 0.5746; 0.1781 0.1546 0.3203; 0.0664 0.1334 0.0716"}}, "notes_on_the_results": {"doubts": ["In r²SCAN and HSE06 the polar cell lies 28 to 31% of the way from the pure phase to the tetragonal phase, so its piezoelectric constants can be far from an undistorted one's.", "The polar phase's softest strain has a modulus of 39 GPa in r²SCAN+rVV10, 20 GPa in r²SCAN, 43 GPa in PBEsol, 62 GPa in LDA and 3 GPa in HSE06, so the constants d that involve it are uncertain.", "In HSE06 the tetragonal cell has distorted with the cell's own period, and only 46% of the Hf and Zr that could have eight bonds keep them. That can halve its permittivity. The other methods are in a less distorted form.", "In r²SCAN+rVV10 the tetragonal cell would deform if it were wholly free, so its permittivity is only that of a held cell. The other methods weren't tested for that.", "The methods disagree widely on the tetragonal phase's mean static permittivity: from 30.5 to 49.9."]}, "run_times": ["one phase's search with PET-MAD, and its r²SCAN+rVV10 relaxations in our DFT code, 6 runs (96 atoms): 179 to 434 s each on 8 vCPUs (Intel Xeon).", "r²SCAN+rVV10 relaxations and responses to fields and strains, for 3 phases, in our DFT code (96 atoms): 11,847 s on 16 vCPUs (AMD EPYC).", "the phases relaxed again in r²SCAN, in our DFT code, with steps from PET-MAD (96 atoms): 176 s on 8 vCPUs (AMD EPYC).", "r²SCAN relaxations and responses to fields and strains, for 3 phases, in our DFT code (96 atoms): 2,960 s on 16 vCPUs (Intel Xeon).", "the phases relaxed again in PBEsol, in our DFT code, with steps from PET-MAD (96 atoms): 206 s on 8 vCPUs (Intel Xeon).", "PBEsol relaxations and responses to fields and strains, for 3 phases, in our DFT code (96 atoms): 3,730 s on 16 vCPUs (Intel Xeon).", "the phases relaxed again in LDA, in our DFT code, with steps from PET-MAD (96 atoms): 207 s on 8 vCPUs (AMD EPYC).", "LDA relaxations and responses to fields and strains, for 3 phases, in our DFT code (96 atoms): 1,933 s on 16 vCPUs (Intel Xeon).", "HSE06 relaxations and responses to fields and strains, for 3 phases, in our DFT code (96 atoms): 376 s on one H100."]}